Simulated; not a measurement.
{"formula": "IrZn2Al", "space_group": "I4/mmm", "property": "plasma frequency and Fermi velocity", "method": {"name": "r²SCAN", "program": "The DFT code and BoltzTraP2 26.3.1", "known_error": "In our tests on 28 metals, its plasma frequencies missed the measured ones by 13% in the median and were mostly too high, most of all in the magnets Fe and FeSn, at 1.7 and 2.6 times the measured."}, "notes": ["BoltzTraP2 interpolated the bands from 330 irreducible k-points. The sums over the Fermi surface are at 300 K, without spin–orbit coupling. The plasma frequency is Drude's, unscreened. All electrons are taken to have one mean free path λ, which isn't calculated. Correlations that make electrons heavier are left out."], "structure": {"cell": {"a": 3.676, "c": 8.099}, "sites": [["Ir", "2a", 0, 0, 0], ["Zn", "4d", 0, 0.5, 0.25], ["Al", "2b", 0, 0, 0.5]], "relaxed_in": "r²SCAN", "starting_structure": "a calculated one from the Alexandria database"}, "values": {"plasma_frequency_eV": 6.0, "rms_fermi_velocity_1e5_m_per_s": 9.22, "resistivity_times_mean_free_path_1e-16_ohm_m2": 12.8, "lowest_plasma_frequency_eV": 4.47, "highest_plasma_frequency_eV": 6.63, "resistivity_times_mean_free_path_along_best_axis_1e-16_ohm_m2": 10.9, "resistivity_times_mean_free_path_along_worst_axis_1e-16_ohm_m2": 19.8}, "ground_state": {"method": "r²SCAN", "program": "dft", "energy_above_hull_meV_per_atom": 75, "magnetic_order": "none"}, "notes_on_the_results": {"notes": ["The plasma frequency is 6.63 eV in the ab plane and 4.47 along c, with a root mean square of 6.00. On their own k-mesh, these sums have 0.22 states per eV and atom at the Fermi level.", "The resistivity times λ is 10.9 × 10⁻¹⁶ Ω m² in the ab plane and 19.8 along c, with a harmonic mean of 12.8."]}, "run_times": {"this_property": ["r²SCAN single point with band energies, 3 runs (4 atoms, 864 k-points): from 8 s (bands at 153 k-points) to 12 s (bands at 320 k-points) on 4 vCPUs (AMD EPYC), summing to 31 s.", "BoltzTraP2, band interpolation and Boltzmann transport, 2 runs (4 atoms, 3 bands): 8 s (153 irreducible k-points) and 9 s (330 irreducible k-points) on 4 vCPUs (Intel Xeon).", "Together these used 3.2 vCPU-minutes."]}}